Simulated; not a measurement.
{"formula": "MgTe2O5", "space_group": "Pbcn", "property": "point defect", "of": {"defect": "Fe on Mg's site"}, "method": {"name": "DD-RSH-CAM supercell at one k-point, with the atoms held where r²SCAN left them after a search in PBEsol, and corrected for its size", "program": "VASP 6.6.1, with our DFT code for the band gap and the permittivities, and pydefect 0.10.1 for the correction", "known_error": "Only four levels of V to Ni in semiconductors were checked, which were 0.5 eV from measured ones on average and up to 1.2."}, "notes": ["Charges from +4 to −2 were calculated, in a supercell of 128 atoms whose images lie 12.9 Å apart. There, at one mean-value k-point, away from Γ, VASP relaxed 36 defect structures with PBEsol, and then, with r²SCAN, the best at each charge that the defect held. A relaxation stops, often at its first step in the second functional, once it is predicted to gain under 4 meV more in the first or 8 meV in the second, and that gain is counted. One that runs out of steps may have up to 50 meV left. The size correction (after Kumagai and Oba) uses a static permittivity of 8 to 21 by axis.", "Where Fe has a partly filled d or f shell, its levels are less sure, since its structures and spins come from semilocal functionals, and a hybrid too can misplace such a shell.", "An electron that might trap itself beside it wasn't sought. Only the nearest neighbours are listed, so longer bonds may be left out.", "In our tests on nine oxides of Zn, Cd or main-group metals, DD-RSH-CAM's gap was always wider than the measured one, by 0.7 eV on average. So this gap may be too wide, and levels may lie nearer one edge or both than is given.", "The remaining notes are on the crystal's structure and ground state.", "The gap in r²SCAN is typically 20 to 30% too narrow, by our tests."], "caution": "Some of these results are doubtful; see the notes after them.", "structure": {"cell": {"a": 7.291, "b": 10.697, "c": 5.988}, "sites": [["Mg", "4c", 0, 0.0574, 0.25], ["Te", "8d", 0.1347, 0.3455, 0.009], ["O", "4c", 0, 0.4372, 0.25], ["O", "8d", 0.1485, 0.066, 0.5504], ["O", "8d", 0.1897, 0.2051, 0.1832]], "relaxed_in": "r²SCAN", "starting_structure": "a measured one from the Crystallography Open Database"}, "values": {"host_band_gap_eV": 4.25, "stable_charges": [1, 0], "transition_levels": [{"charges": "+1/0", "above_valence_band_eV": 2.06, "below_conduction_band_eV": 2.19}]}, "ground_state": {"method": "r²SCAN", "program": "our DFT code", "energy_above_hull_meV_per_atom": 10, "magnetic_order": "none"}, "notes_on_the_results": {"notes": ["VASP then ran DD-RSH-CAM on three of the defect's structures and on the perfect cell, with the atoms held. Those are the states that were stable in r²SCAN or might become so, with any other spin that lay lowest in PBEsol but that neither of the two could hold, and the hybrid hasn't tested any other charge. The valence-band top is the perfect cell's highest level, moved by r²SCAN's step from its k-point to the true top, and the gap of 4.3 eV is DD-RSH-CAM's by our DFT code. These values leave out spin–orbit coupling, which narrows the ground state's gap by 0.05 eV. DD-RSH-CAM's share of exact exchange falls from 100% at short range to 24% at long range, which is the inverse of the crystal's electronic permittivity, and is half way between at 0.4 Å.", "As the Fermi level rises through the gap, the defect's charge goes from +1 to 0. (+1/0) lies 2.06 eV above the valence-band top and 2.19 eV below the conduction-band bottom. No negative state was found to be stable in the gap.", "Counting from the valence-band top, the study from r²SCAN's energies, in HSE06's gap of 3.4 eV, has (+1/0) at 1.54 eV. That puts (+1/0) 1.83 eV below HSE06's conduction-band bottom.", "At a charge of 0, with four unpaired electrons and 96% of the atoms' spin on one Fe, it has 6 O at 2.08 to 2.16 Å, where Mg had 6 O at 2.08 to 2.14 Å. At a charge of +1, with five unpaired electrons and 91% of the atoms' spin on one Fe, it has 6 O at 2.04 Å, where Mg had 6 O at 2.08 to 2.14 Å.", "In DD-RSH-CAM some of the charge is in a band at a charge of +2, so that state is left out.", "These further numbers aren't settled. A state at a charge of +2 isn't counted, since some of the charge is in a band. If it is counted, then by DD-RSH-CAM's own states, at +2, +1 and 0, (+2/+1) lies 0.13 eV above the valence-band top. The energy of so spread a hole depends on the cell. At its one k-point, the perfect crystal's highest filled level lies 0.11 eV below the valence-band top, and the hole gains up to 0.35 eV by exchange with itself."]}, "run_times": {"this_property": ["Our DFT code, r²SCAN DFPT permittivity and Born charges with their ground state (32 atoms, 36 k-points, further k-points of its own for the field's response): 56 s on 16 vCPUs (Intel Xeon).", "Our DFT code, RPA@r²SCAN dielectric matrix at one q-point with its ground state (32 atoms, 2 k-points, 1,948 empty bands, 150 eV screening cutoff): 2.1 min on 16 vCPUs (AMD EPYC).", "Our DFT code, DD-RSH-CAM single point (32 atoms, 24 k-points): 3.3 min on 16 vCPUs (AMD EPYC).", "Our DFT code, DD-RSH-CAM's screened stand-in single point with band energies (32 atoms, 24 k-points, bands at 1 k-point): 3.8 min on 16 vCPUs (AMD EPYC).", "Our DFT code, r²SCAN single point (32 atoms, 24 k-points): 17 s on 4 vCPUs (AMD EPYC).", "Our DFT code, HSE06 single point with band energies (32 atoms, 24 k-points, bands at 1 k-point): 3.0 min on 16 vCPUs (AMD EPYC).", "Our DFT code, r²SCAN single point with band energies (32 atoms, 54 k-points, bands at 4 k-points): 11 s on 16 vCPUs (AMD EPYC).", "Our DFT code, r²SCAN DFPT Γ-point phonons, permittivity and Born charges with their ground state (32 atoms, 36 k-points, further k-points of its own for the field's response): 3.0 min on 16 vCPUs (Intel Xeon).", "pydefect, finite-size charge corrections, 41 runs: 2 to 4 s each on 4 vCPUs, summing to 1.7 min.", "Its runs, timed or not, include those on the perfect crystal, and the semilocal search for the defect's structures."]}}